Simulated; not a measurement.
{"formula": "RhV2S4", "space_group": "C2/m", "property": "orbital make-up of the electronic states", "method": {"name": "r²SCAN, with Löwdin's projections of the states", "program": "our DFT code", "known_error": "In our tests on 61 crystals, our DFT code and VASP agreed within 0.05 eV on a centre and 1 point on a share nine times in ten, but another choice of orbitals often changes a share by 10 to 60% of itself, and typically moves a centre by 0.1 eV, or by 0.3 for an early metal's d and 0.7 for a metal's p."}, "notes": ["Our DFT code projects the states on free atoms' orbitals, made orthogonal by Löwdin's method, and our own script averages over energy, so counts and shares are approximate.", "A shell's centre is the mean energy of the middle 80% of its filled states, over all its element's atoms, and its marks are the means around their 10% and 90% points. Its count includes its share of the bonds, so a formally empty shell has one too.", "Energies are from the Fermi level, and states are counted down to −12 eV, or −17 for V 3d and S 3p. A shell may have gaps between its marks, so its centre is a mean and needn't be a level. Weight in a distant band can pull a mark far out, and the centre too.", "Densities of states are of both spins, and are converged to about 5%, except beside narrow peaks and in dips. Those at the Fermi level are averaged over about 0.1 eV, so beside a steep edge they take in its tail.", "The rest of the states lies in shells that aren't named, such as most elements' outer s, or in no orbital, as between the atoms. Most metals' empty p shells aren't projected on, so their neighbours' counts and shares take in part of that weight.", "The remaining notes are on the crystal's structure and ground state.", "Without a U, r²SCAN can turn an insulating sulfide or selenide with moments into a metal, as r²SCAN did GaV₄S₈ in our tests, though most such metals had no gap in HSE06 either.", "r²SCAN can give a metal moments that are too large, or that the real one lacks, and can choose the wrong order."], "caution": "The crystal's structure or ground state is in some doubt; see the notes after the results.", "structure": {"cell": {"a": 12.299, "b": 3.403, "c": 5.955, "beta": 115.83}, "sites": [["Rh", "2a", 0, 0, 0], ["V", "4i", 0.2628, 0, 0.3006], ["S", "4i", 0.113, 0, 0.4448], ["S", "4i", 0.3643, 0, 0.0212]], "relaxed_in": "r²SCAN", "starting_structure": "a calculated one, made by putting other elements into a structure from the Materials Project or the Crystallography Open Database and relaxing it with the learned potential PET-OMat"}, "values": {"filled_shells": {"Rh 4d": {"electrons_per_atom": 7.9, "centre_eV": -3.2, "lower_mark_eV": -5.9, "upper_mark_eV": -1.2}, "V 3d": {"electrons_per_atom": 3.8, "centre_eV": -2.26, "lower_mark_eV": -6.3, "upper_mark_eV": -0.4}, "S 3p": {"electrons_per_atom": 4.5, "centre_eV": -4.37, "lower_mark_eV": -6.5, "upper_mark_eV": -1.9}}, "states_at_the_fermi_level_per_eV_per_atom": 0.46, "mean_states_per_eV_per_atom_in_ranges_from_the_fermi_level": {"−1.5 to 0 eV": 0.56, "−0.3 to 0 eV": 0.47, "0 to 0.3 eV": 0.38, "0 to 1.5 eV": 0.53}, "shares_at_the_fermi_level_percent": {"V 3d": 56, "Rh 4d": 20, "S 3p": 19, "the rest": 5}, "states_at_the_fermi_level_per_eV_per_atom_of_its_element": {"Rh 4d": 0.65, "V 3d": 0.91, "S 3p": 0.15}}, "ground_state": {"method": "r²SCAN", "program": "our DFT code", "energy_above_hull_meV_per_atom": 43, "magnetic_order": "antiferromagnetic"}, "notes_on_the_results": {"notes": ["Within 1.5 eV of the Fermi level the density of states, per eV and atom and averaged over about 0.1 eV, is highest (0.82) at the lower end of that range. Within 1.5 eV of the Fermi level it is lowest (0.27) at −1.25 eV.", "The remaining notes are on the crystal's structure and ground state.", "A non-collinear magnetic order, of which none was calculated, is likely to be lower.", "In its magnetic order, a distortion strains the crystal by up to 0.2% and shifts atoms by up to 0.02 Å, which is averaged out in the structure that is given."]}, "run_times": {"this_property": ["Our DFT code, r²SCAN single point with density of states (14 atoms, 294 k-points, 1,440-point k-mesh for the density of states, spin-polarised): 98 s on 16 vCPUs (AMD EPYC)."]}}